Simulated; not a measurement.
{"title": "H(g) + H* → H₂(g), at a surface N adatom on H-covered GaN(0001)-2×2 with N adatoms", "sort": "abstraction by a radical", "process": "epitaxy on GaN from the vapour, or its doping, pretreatment or contamination", "equation": "H(g) + H* → H₂(g)", "surface": "H-covered GaN(0001)-2×2 with N adatoms: the face that ends in Ga, with one adatom over a hollow and one rest atom in each 2×2 unit. Each dangling bond bears H. The site is a surface N atom. In the equation, * marks a group on the surface.", "molecules": ["atomic hydrogen"], "series": [{"series": "abstraction by a radical, as the face changes (reaction: H(g) + H* → H₂(g); crystal: GaN; cover of the other sites: H)", "what_changes": "the face", "here": "(0001)-2×2 with N adatoms, at a surface N adatom"}, {"series": "abstraction by a radical, as the reaction changes (crystal: GaN; face: (0001)-2×2 with N adatoms; cover of the other sites: H; at a surface N adatom)", "what_changes": "the reaction", "here": "H(g) + H* → H₂(g)"}, {"series": "abstraction by a radical, as the crystal changes (reaction: H(g) + H* → H₂(g); face: (0001)-2×2 with N adatoms; cover of the other sites: H; at a surface N adatom)", "what_changes": "the crystal", "here": "GaN"}], "method": {"slab": "The slab has 8 atomic layers, and was built at the bulk's r²SCAN+rVV10 lattice constants. Its lowest two layers are held, as is the underside's ending of H on three dangling bonds in four and BF₃ on the fourth. The top's reconstruction and cover were chosen, and weren't tested against others. For this record DFT relaxed all but the 45 held atoms of the slab's 126 (Ga₄₈B₃N₅₁H₁₅F₉), in a periodic cell of 11.01 by 11.01 Å at 120° (1.05 nm²) that is 27.5 Å high.", "dft": "Plane-wave PAW DFT in our DFT code, with a cutoff of 570 eV (around which the plane waves fade out), a 2×2 mesh of k-points shifted from Γ by 0.5 and 0.5 of a step, Gaussian smearing of 0.02 eV and a dipole correction. Each gas is one molecule in a box, at the same cutoff. Structures were converged on r²SCAN+rVV10's own forces, to 0.03 eV/Å unless a doubt says otherwise, by our optimiser, in which a learned potential only chooses the next point. Each energy is then a single point with a search for lower electronic states, magnetic ones included. The values in HSE06-D3(BJ), rev-vdW-DF2, RPBE and ωB97M-V are such single points on r²SCAN+rVV10's structures, and not those methods' own minima or saddles. RPBE has no dispersion term, so can put a state that dispersion binds, as it does a large adsorbed molecule, far too high.", "search": "Paths were searched with the potential PET-MAD (PET-MAD-S 1.6, learned from r²SCAN without spin), with D3(BJ) added. From 1 choice of reacting atoms it relaxed 95 poses with the bonds half made, tried to climb from 1 of them to saddles, and drove the bonds from 10 other starts, and found 11 paths, repeats included. 2 of the lowest paths were then tried in DFT. The record gives one that runs downhill from the gas if there is one, and otherwise the lowest, preferring those without side reactions. Each saddle has a negative curvature in DFT, and was followed down on both sides. A lower path, or another reaction altogether, may exist. Any barrier between the gas and the path's start wasn't searched for in DFT.", "zero_point_terms": "They are harmonic, from the vibrations of 6 atoms at and around the reacting bonds, with all the others held. Each is for r²SCAN+rVV10's own states, and needn't suit a method whose value is between others.", "warnings": "The optimiser's points go through the program's interface for dynamics, which can warn of a trajectory's energy whenever the search jumps to an unrelated structure. A real change of electronic state at a given structure shows against its single point, and is then listed as a doubt."}, "known_errors": ["This sort of step missed our check against measurements. Against 3 measured activation energies for an H atom to take hydrogen from silicon or diamond, with zero-point terms added and the lowest of our mechanisms for each, r²SCAN+rVV10 was off by 0.15 eV on average (131% of their mean size), and too low in each. Most of that error is diamond's, as silicon has almost no barrier.", "In 94 random steps of this kind, a second search with two to four times the tries found a path more than 0.1 eV lower, or one with no barrier, in 6, where barriers averaged 1.0 eV. Six slower ones hadn't ended, and neither search can find a mechanism that wasn't among its routes.", "On our structures, mostly of non-metals, VASP's single points repeated 133 of r²SCAN+rVV10's barriers to 0.008 eV on average (1% of their mean size), and 159 reaction energies to 0.012 eV (1%). A finer k-mesh moved such values by under 0.01 eV on average (under 1%), and by 0.17 eV at most.", "Energies are electronic ones, extrapolated to no smearing, with no zero-point, thermal or entropy terms and no spin–orbit coupling. They hold for this slab and coverage, and the slab's size wasn't varied for this case."], "reacting_bonds": {"site_and_mechanism": "the radical bonds to the H atom", "bonds_to_form": ["H127–H125"], "bonds_to_break": ["N119–H125"]}, "outcome": "One saddle was found on the path.", "values": [{"quantity": "barrier", "definition": "The energy of the saddle less that of the path's start. That minimum lies above the reactants apart in ωB97M-V, so there the rise from the gas is larger.", "eV": {"r²SCAN+rVV10": 0.31, "HSE06-D3(BJ)": 0.48, "rev-vdW-DF2": 0.18, "RPBE": 0.23, "ωB97M-V": 0.55}, "agreement": "The slab's 4 methods with dispersion span 0.37 eV, or 119% of r²SCAN+rVV10's value.", "zero_point_term_to_add_eV": {"r²SCAN+rVV10": -0.03}}, {"quantity": "saddle's energy from the gas", "definition": "The energy of the saddle less that of the reactants apart. It's negative where the saddle lies below the gas's level.", "eV": {"r²SCAN+rVV10": 0.27, "HSE06-D3(BJ)": 0.48, "rev-vdW-DF2": 0.12, "RPBE": 0.28, "ωB97M-V": 0.63}, "agreement": "The slab's 4 methods with dispersion agree on the sign, and span 0.51 eV, or 189% of r²SCAN+rVV10's value. RPBE, without dispersion, has the same sign as r²SCAN+rVV10.", "zero_point_term_to_add_eV": {"r²SCAN+rVV10": -0.03}}, {"quantity": "reverse barrier", "definition": "The energy of the saddle less that of the path's end.", "eV": {"r²SCAN+rVV10": 0.14, "HSE06-D3(BJ)": 0.12, "rev-vdW-DF2": 0.11, "RPBE": 0.19, "ωB97M-V": 0.25}, "agreement": "The slab's 4 methods with dispersion span 0.14 eV, or 100% of r²SCAN+rVV10's value.", "zero_point_term_to_add_eV": {"r²SCAN+rVV10": -0.05}}, {"quantity": "largest rise", "definition": "Each method's own largest rise from one state to a later one, between the reactants and the products, among the states that it calculated. In r²SCAN+rVV10 it's from the path's start to the saddle.", "eV": {"r²SCAN+rVV10": 0.31, "HSE06-D3(BJ)": 0.48, "rev-vdW-DF2": 0.18, "RPBE": 0.28, "ωB97M-V": 0.63}, "agreement": "The slab's 4 methods with dispersion span 0.45 eV, or 145% of r²SCAN+rVV10's value.", "zero_point_term_to_add_eV": {"r²SCAN+rVV10": -0.03}}, {"quantity": "adsorption energy", "definition": "The energy of the path's start less that of the reactants apart. It's negative where the gas binds, before it reacts. Only places near the reacting sites were searched.", "eV": {"r²SCAN+rVV10": -0.05, "HSE06-D3(BJ)": 0.01, "rev-vdW-DF2": -0.06, "RPBE": 0.05, "ωB97M-V": 0.08}, "agreement": "The slab's 4 methods with dispersion disagree on the sign, and span 0.14 eV. RPBE, without dispersion, has the opposite sign to r²SCAN+rVV10.", "zero_point_term_to_add_eV": {"r²SCAN+rVV10": 0.0}}, {"quantity": "reaction energy", "definition": "The energy of the products apart less that of the reactants apart. It's negative where the step releases energy. The surface after was relaxed from this path's end, and may not be in its lowest form.", "eV": {"r²SCAN+rVV10": 0.18, "HSE06-D3(BJ)": 0.43, "rev-vdW-DF2": 0.07, "RPBE": 0.08, "ωB97M-V": 0.44}, "agreement": "The slab's 4 methods with dispersion agree on the sign, and span 0.37 eV, or 206% of r²SCAN+rVV10's value. RPBE, without dispersion, has the same sign as r²SCAN+rVV10.", "zero_point_term_to_add_eV": {"r²SCAN+rVV10": -0.04}}, {"quantity": "reaction energy before anything leaves", "definition": "The energy of the path's end less that of the reactants apart.", "eV": {"r²SCAN+rVV10": 0.13, "HSE06-D3(BJ)": 0.36, "rev-vdW-DF2": 0.01, "RPBE": 0.08, "ωB97M-V": 0.38}, "agreement": "The slab's 4 methods with dispersion agree on the sign, and span 0.37 eV, or 285% of r²SCAN+rVV10's value. RPBE, without dispersion, has the same sign as r²SCAN+rVV10.", "zero_point_term_to_add_eV": {"r²SCAN+rVV10": 0.02}}, {"quantity": "desorption energy of what leaves", "definition": "The energy of the products apart less that of the path's end. It includes the surface's relaxation afterwards, and no barrier to it was searched for.", "eV": {"r²SCAN+rVV10": 0.05, "HSE06-D3(BJ)": 0.07, "rev-vdW-DF2": 0.06, "RPBE": -0.01, "ωB97M-V": 0.05}, "agreement": "The slab's 4 methods with dispersion agree on the sign, and span 0.02 eV.", "zero_point_term_to_add_eV": {"r²SCAN+rVV10": -0.06}}], "rate_constants": {"about": "log₁₀ of rates in s⁻¹ over one saddle at one site, by harmonic transition-state theory. Each takes its method's energies, and r²SCAN+rVV10's quantum vibrations of the atoms that the zero-point terms cover, with those under 50 cm⁻¹ raised to that. The spread is that of the methods with dispersion. It isn't the whole error, since tunnelling, other paths, anharmonic motion and the other atoms' entropy are left out. None is given where a barrier is too low for the theory, or from a molecule that the method binds by under 3kT. They haven't been checked against measurements, and aren't rates of growth or etching.", "tables": [{"of": "From the gas over the saddle. It's for a free site and an ideal gas at 1 Torr, and holds while adsorbed molecules mostly desorb again. None is given where they would mostly fill the site.", "rates": [{"celsius": 700, "log10_per_second": {"r²SCAN+rVV10": 4.5, "HSE06-D3(BJ)": 3.4, "rev-vdW-DF2": 5.3, "RPBE": 4.4, "ωB97M-V": 2.6}, "spread_in_decades": 2.7}, {"celsius": 900, "log10_per_second": {"r²SCAN+rVV10": 4.7, "HSE06-D3(BJ)": 3.8, "rev-vdW-DF2": 5.4, "RPBE": 4.7, "ωB97M-V": 3.2}, "spread_in_decades": 2.2}, {"celsius": 1100, "log10_per_second": {"r²SCAN+rVV10": 4.9, "HSE06-D3(BJ)": 4.1, "rev-vdW-DF2": 5.4, "RPBE": 4.9, "ωB97M-V": 3.6}, "spread_in_decades": 1.8}]}]}, "notes": ["In the potential, 10 of the 11 paths that were found reached the product with no saddle."], "states": {"about": "All of these are r²SCAN+rVV10's, unless a key names another method. An atom's number is its place in the cell, and a bonded neighbour is any atom within about 1.3 times the sum of the covalent radii, which at a saddle can be a mere contact. Energies count from the surface before the step, with any arriving gas far away. An imaginary wavenumber is from DFT's curvature along a direction that the optimiser's model gave, so its size is a lower limit. Stiff vibrations are the harmonic ones above 1300 cm⁻¹, of the atoms around the reacting bonds alone. Atoms' moments are Hirshfeld's. A slab's gap and edges are those of the whole thin slab at its k-points, surface states and underside included, so they aren't the material's own. Those points omit Γ, so they can overstate even the slab's gap, and serve only to compare states. Where a molecule has no bound empty level, its LUMO is a state of its box. The dipole is the whole cell's, and is positive where its positive end is on top.", "in_order": [{"state": "the surface before the step", "is": "a minimum", "lengths_Å": {"N119–H125": 1.02}, "stiff_vibrations_per_cm": [3512], "bonded_neighbours_Å": {"N119": "H125 1.02, Ga10 2.06, Ga7 2.06, Ga6 2.06", "H125": "N119 1.02"}, "bader_charges_e": {"N119": -1.41, "H125": 0.37}, "gap_eV": {"r²SCAN+rVV10": 2.74, "HSE06-D3(BJ)": 3.58}, "band_edges_from_the_vacuum_eV": {"r²SCAN+rVV10": {"highest_filled": -5.55, "lowest_empty": -2.81}, "HSE06-D3(BJ)": {"highest_filled": -6.02, "lowest_empty": -2.44}}, "dipole_e_Å": 1.57}, {"state": "the arriving gas", "is": "an atom of H", "bonded_neighbours_Å": {"H127": "none"}, "bader_charges_e": {"H127": 0.0}, "moments_muB": {"molecule": 1.0, "H127": 1.0}}, {"state": "the path's start", "is": "a minimum", "energy_eV": -0.05, "lengths_Å": {"H127–H125": 1.73, "N119–H125": 1.02}, "stiff_vibrations_per_cm": [3290], "bonded_neighbours_Å": {"N119": "H125 1.02, Ga10 2.06, Ga7 2.06, Ga6 2.06", "H125": "N119 1.02", "H127": "none"}, "bader_charges_e": {"N119": -1.4, "H125": 0.35, "H127": 0.0}, "moments_muB": {"cell": 1.0, "H127": 0.86}, "gap_eV": {"r²SCAN+rVV10": 2.4, "HSE06-D3(BJ)": 3.52}, "dipole_e_Å": 1.55}, {"state": "the saddle", "is": "a saddle", "energy_eV": 0.27, "lengths_Å": {"H127–H125": 0.84, "N119–H125": 1.41}, "angles_deg": {"N119–H125–H127": 180}, "imaginary_wavenumber_per_cm": 779, "stiff_vibrations_per_cm": [2512], "bonded_neighbours_Å": {"N119": "Ga10 2.06, Ga6 2.06, Ga7 2.06", "H125": "H127 0.84", "H127": "H125 0.84"}, "bader_charges_e": {"N119": -1.18, "H125": 0.17, "H127": -0.09}, "moments_muB": {"cell": 1.0, "N119": 0.54, "H127": 0.26}, "gap_eV": {"r²SCAN+rVV10": 2.04, "HSE06-D3(BJ)": 2.93}, "dipole_e_Å": 1.38}, {"state": "the path's end", "is": "a minimum", "energy_eV": 0.13, "lengths_Å": {"H127–H125": 0.75, "N119–H125": 2.35}, "stiff_vibrations_per_cm": [4340], "bonded_neighbours_Å": {"N119": "Ga10 2.05, Ga6 2.05, Ga7 2.05", "H125": "H127 0.75", "H127": "H125 0.75"}, "bader_charges_e": {"N119": -1.11, "H125": 0.03, "H127": -0.03}, "moments_muB": {"cell": 1.0, "N119": 0.77}, "gap_eV": {"r²SCAN+rVV10": 1.99, "HSE06-D3(BJ)": 2.9}, "dipole_e_Å": 1.37}, {"state": "the surface after the step", "is": "a minimum", "bonded_neighbours_Å": {"N119": "Ga10 2.05, Ga6 2.05, Ga7 2.05"}, "bader_charges_e": {"N119": -1.1}, "moments_muB": {"cell": 1.0, "N119": 0.8}, "gap_eV": {"r²SCAN+rVV10": 2.04, "HSE06-D3(BJ)": 2.96}, "band_edges_from_the_vacuum_eV": {"r²SCAN+rVV10": {"highest_filled": -5.85, "lowest_empty": -3.82}, "HSE06-D3(BJ)": {"highest_filled": -6.3, "lowest_empty": -3.34}}, "dipole_e_Å": 1.39}, {"state": "the leaving gas", "is": "a molecule of H₂", "lengths_Å": {"H127–H125": 0.74}, "stiff_vibrations_per_cm": [4431], "bonded_neighbours_Å": {"H125": "H127 0.74", "H127": "H125 0.74"}, "bader_charges_e": {"H125": 0.0, "H127": 0.0}, "homo_lumo_gap_eV": {"r²SCAN+rVV10": 10.91, "HSE06-D3(BJ)": 11.49}}]}, "structures": {"about": "Positions in Å of the reacting groups and the atoms that hold them, with the vacuum along +z. The slab is periodic in its plane, so two bonded atoms may be printed a cell apart. The minima and saddles are r²SCAN+rVV10's.", "the path's start": "Ga6 3.59 3.32 16.45; Ga7 1.08 4.77 16.45; Ga10 3.59 6.21 16.45; N119 2.75 4.77 17.66; H125 2.75 4.77 18.68; H127 2.75 4.74 20.41", "the saddle": "Ga6 3.59 3.31 16.45; Ga7 1.07 4.77 16.45; Ga10 3.59 6.23 16.45; N119 2.75 4.77 17.63; H125 2.75 4.77 19.04; H127 2.75 4.77 19.88", "the path's end": "Ga6 3.60 3.30 16.45; Ga7 1.06 4.77 16.45; Ga10 3.60 6.23 16.45; N119 2.75 4.77 17.60; H125 2.72 4.75 19.96; H127 2.71 4.74 20.70"}, "run_times": ["relaxations with the learned potential PET-MAD and D3(BJ) (126 atoms): 47 s on 8 vCPUs (AMD EPYC).", "search for the step's paths with the learned potential PET-MAD and D3(BJ) (127 atoms): 221 s on 16 vCPUs (Intel Xeon).", "r²SCAN+rVV10 relaxation in our DFT code, with the learned potential PET-MAD choosing the steps, 3 runs (125 to 127 atoms): 64 to 479 s each on 16 vCPUs (AMD EPYC).", "r²SCAN+rVV10 single point in our DFT code, with a search for lower electronic states, 6 runs (125 to 127 atoms): 110 to 523 s each on 16 vCPUs (AMD EPYC).", "r²SCAN+rVV10 relaxation of a molecule in our DFT code, with the learned potential PET-MAD choosing the steps, 2 runs (1 to 2 atoms): 17 to 53 s each on 8 vCPUs (AMD EPYC).", "r²SCAN+rVV10 single point of a molecule in our DFT code, with a search for lower electronic states, 2 runs (1 to 2 atoms): 21 to 44 s each on 8 vCPUs (AMD EPYC).", "r²SCAN+rVV10 search for saddles and their ends in our DFT code, with the learned potential PET-MAD choosing the steps (127 atoms): 5,304 s on 16 vCPUs (AMD EPYC).", "rev-vdW-DF2 single point of a molecule in our DFT code, with a search for lower electronic states, 2 runs (1 to 2 atoms): 16 to 23 s each on 8 vCPUs (AMD EPYC).", "RPBE single point of a molecule in our DFT code, with a search for lower electronic states, 2 runs (1 to 2 atoms): 7 to 16 s each on 8 vCPUs (AMD EPYC).", "HSE06-D3(BJ) single point of a molecule in our DFT code, with a search for lower electronic states, 2 runs (1 to 2 atoms): 15 s each on 8 vCPUs (AMD EPYC).", "ωB97M-V single point of a molecule in our DFT code, with a search for lower electronic states, 2 runs (1 to 2 atoms): 34 to 37 s each on 8 vCPUs (AMD EPYC).", "rev-vdW-DF2 single point in our DFT code, with a search for lower electronic states (126 atoms): 88 s on 16 vCPUs (AMD EPYC).", "RPBE single point in our DFT code, with a search for lower electronic states (126 atoms): 124 s on 16 vCPUs (AMD EPYC).", "HSE06-D3(BJ) single point in our DFT code, with a search for lower electronic states (126 atoms): 30 s on one H200.", "ωB97M-V single point in our DFT code, with a search for lower electronic states (126 atoms): 78 s on one H200.", "rev-vdW-DF2 single points on 4 structures in our DFT code, with a search for lower electronic states (127 atoms): 742 s on 16 vCPUs (AMD EPYC).", "RPBE single points on 4 structures in our DFT code, with a search for lower electronic states (127 atoms): 647 s on 16 vCPUs (AMD EPYC).", "HSE06-D3(BJ) single points on 4 structures in our DFT code, with a search for lower electronic states (127 atoms): 107 s on one H200.", "ωB97M-V single points on 4 structures in our DFT code, with a search for lower electronic states (127 atoms): 452 s on one H100.", "r²SCAN+rVV10 force constants by finite differences in our DFT code, 5 runs (125 to 127 atoms): 408 to 3,347 s each on 16 vCPUs (AMD EPYC).", "r²SCAN+rVV10 force constants by finite differences in our DFT code, 2 runs (1 to 2 atoms): 32 to 40 s each on 8 vCPUs (AMD EPYC)."]}